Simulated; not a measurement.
{"material": "amorphous Si₀.₆Ca₀.₄O₁.₆ on monolayer MoS₂", "family": "amorphous insulators on monolayer channels", "design": {"channel": "MoS2", "host": "Si", "guest": "Ca", "share": 0.4, "nitrogen": 0}, "what": "one periodic stack of amorphous Si₀.₆Ca₀.₄O₁.₆ and monolayer MoS₂, with two interfaces", "formula": "Ca20Mo12H8O84S24Si30", "method": "A stack is periodic, with one perfect trigonal prismatic sheet of 12 formula units between the two faces of a film of the insulator. The film was melted and quenched alone by the learned potential PET-MAD, with every mass set to 25 u, and four hydrogens on each face, which extra anions balance (two H₂O in an oxide). Restraints kept it within 21 Å, the anions apart, and each hydrogen on an anion near its face. That potential, with D3's dispersion, laid the sheet on the film and set the stack's height. Then r²SCAN+rVV10 relaxed its atoms for up to about eight steps at Γ, and r²SCAN at one other k-point lined up the sheet and the film's middle by the potentials at their atoms. The insulator's edges are medians over 6 cells of the glass alone, which PET-MAD quenched and r²SCAN relaxed. They are from PBE0 with 1/ε∞ of exact exchange, in one snapshot of PET-MAD's zero-point and 300 K vibrations. The sheet is cut from the 2H crystal, as r²SCAN+rVV10 relaxes that. Its edges are the free sheet's in HSE06, each moved as spin–orbit coupling moves r²SCAN's. The code is our DFT code, but for the crystal, the spin–orbit shifts and the glass's ε∞, which are VASP's.", "check_against_measurements": {"summary": "This method failed its check, against 20 barriers for holes by photoemission on MoS₂ and WS₂ of one or more layers. A change of insulator was 1.31 eV off (root mean square), where 0.5 was allowed and predicting no change gives 1.28. The values were 1.0 eV off, and the worst, one each of TiO₂ and ZnO, 2.5 eV. Three changes of channel on silica were 0.95 eV off, against 0.57. Six conduction edges by internal photoemission were from 0.4 eV too low to 1.4 eV too high. These figures are from before hydrogen was tethered to the anions in the melt. The channel's gap, which the barrier for electrons subtracts, is unchecked, as are the density, the permittivity and the bonds.", "properties": {}}, "caveats": ["The barriers rest on the dipoles of the film's faces, which the potential and the assumed amount of hydrogen set, and the standard errors leave that out. The potential feels no long-range field, and nothing keeps a film unpolarised. So a stack's barriers are for the film's middle, between faces whose own can differ by 2 eV. An insulator that is grown on a sheet may meet it quite differently, and its screening of the sheet's gap isn't included.", "A stack has a gap if r²SCAN gives it over 0.3 eV at its one k-point. The others are averaged in, and the mean is unsound if they are the majority.", "By our own rule, a cell is partly crystallised if its cations' strongest Bragg peak is over half a perfect crystal's. Glassy ones have 0.15 to 0.4 of it, and some lie between.", "The hybrid's gaps of these glasses can miss those of real films by about 2 eV either way. Silica's is 9.9 eV against a measured 8.9 (Afanas'ev and Stesmans, 2000).", "The quick quench leaves defects in some films, such as molecules of water, or silicon with under four anions."], "against_photoemission": "This very pair wasn't compared. In the check's SiO₂ on monolayer MoS₂, the insulator's conduction edge over the channel's valence edge is 1.41 eV above one group's measured value. In the check's SiO₂ on multilayer MoS₂, the insulator's conduction edge over the channel's valence edge is 0.97 eV above one group's measured value. This design may miss by another amount.", "this_stack": {"electron_barrier_ev": 2.589, "hole_barrier_ev": 3.207, "r2scan_gap_at_one_k_point_ev": 2.088}, "mean_of_all_stacks": {"electron_barrier_ev": 3.211, "hole_barrier_ev": 2.586, "percent_with_a_gap": 100.0}, "partly_crystallised": false, "strongest_bragg_peak_of_the_cations": 0.192, "closest_pair_across_without_hydrogen": {"atoms": "S–O", "angstrom": 3.25}, "hydrogens_on_no_anion": 0, "oxygens_with_two_or_more_hydrogens": 2, "silicons_with_under_four_anions": 0, "quench_ps": 14.7, "structure_from_learned_potential": {"lattice_angstrom": [[11.0, 0.0, 0.0], [-5.5, 9.526, 0.0], [0.0, 0.0, 26.155]], "sites_fractional": [["Mo", 0.1735, 0.6761, 0.0557], ["S", 0.8415, 0.345, 0.9961], ["S", 0.8422, 0.3447, 0.1149], ["Mo", 0.3408, 0.0103, 0.0552], ["S", 0.0075, 0.6762, 0.996], ["S", 0.0075, 0.6777, 0.1151], ["Mo", 0.1753, 0.1766, 0.054], ["S", 0.8412, 0.8435, 0.9959], ["S", 0.8418, 0.8438, 0.1149], ["Mo", 0.3414, 0.5109, 0.0551], ["S", 0.0071, 0.1775, 0.9954], ["S", 0.0105, 0.1795, 0.113], ["Mo", 0.5079, 0.8429, 0.0562], ["S", 0.1747, 0.5115, 0.9957], ["S", 0.1747, 0.5105, 0.1149], ["Mo", 0.509, 0.3447, 0.0554], ["S", 0.1741, 0.0088, 0.9949], ["S", 0.174, 0.0106, 0.114], ["Mo", 0.6749, 0.6771, 0.0555], ["S", 0.3437, 0.3451, 0.9952], ["S", 0.341, 0.3431, 0.1141], ["Mo", 0.8412, 0.0099, 0.0553], ["S", 0.5088, 0.678, 0.9961], ["S", 0.508, 0.6765, 0.1152], ["Mo", 0.6752, 0.1775, 0.0558], ["S", 0.341, 0.8416, 0.997], ["S", 0.3407, 0.844, 0.115], ["Mo", 0.8413, 0.5108, 0.0556], ["S", 0.5094, 0.1787, 0.9961], ["S", 0.5075, 0.1777, 0.1149], ["Mo", 0.0077, 0.8433, 0.055], ["S", 0.6752, 0.511, 0.9959], ["S", 0.6744, 0.5107, 0.115], ["Mo", 0.0086, 0.3455, 0.0548], ["S", 0.6735, 0.0092, 0.9968], ["S", 0.6748, 0.0107, 0.1154], ["O", 0.6506, 0.8902, 0.5101], ["O", 0.376, 0.1535, 0.5997], ["O", 0.7539, 0.172, 0.8831], ["Ca", 0.4747, 0.5132, 0.5919], ["Si", 0.4668, 0.4055, 0.704], ["O", 0.9566, 0.592, 0.3126], ["Si", 0.6177, 0.478, 0.4934], ["O", 0.0545, 0.1032, 0.8719], ["O", 0.4259, 0.8073, 0.4217], ["Si", 0.9846, 0.8175, 0.5242], ["O", 0.0463, 0.8445, 0.2789], ["Ca", 0.2457, 0.7973, 0.8386], ["O", 0.3217, 0.156, 0.8694], ["O", 0.8492, 0.3954, 0.382], ["Ca", 0.2696, 0.1189, 0.3894], ["O", 0.3237, 0.8288, 0.7042], ["O", 0.7701, 0.825, 0.4366], ["Si", 0.2846, 0.1058, 0.7473], ["O", 0.2014, 0.3668, 0.8861], ["O", 0.4752, 0.8786, 0.7888], ["O", 0.2797, 0.0225, 0.3166], ["O", 0.0777, 0.0914, 0.3205], ["Ca", 0.2389, 0.7888, 0.3088], ["O", 0.3981, 0.7907, 0.2591], ["O", 0.5557, 0.4193, 0.2485], ["Si", 0.5732, 0.8945, 0.5654], ["Ca", 0.1533, 0.3714, 0.4819], ["Si", 0.918, 0.2897, 0.3799], ["Ca", 0.5816, 0.1731, 0.8381], ["O", 0.6467, 0.0475, 0.5873], ["O", 0.8343, 0.9536, 0.6195], ["Si", 0.7405, 0.1897, 0.724], ["O", 0.6836, 0.8331, 0.6996], ["Si", 0.8573, 0.4166, 0.3167], ["O", 0.0377, 0.0033, 0.4296], ["O", 0.5957, 0.379, 0.8231], ["Si", 0.1589, 0.0516, 0.8524], ["O", 0.3491, 0.3423, 0.368], ["O", 0.8049, 0.1281, 0.387], ["Si", 0.4295, 0.6992, 0.3781], ["O", 0.3874, 0.0499, 0.7705], ["O", 0.6839, 0.8956, 0.2552], ["O", 0.2123, 0.7053, 0.4857], ["O", 0.7157, 0.662, 0.6339], ["O", 0.1694, 0.773, 0.3965], ["O", 0.9384, 0.3825, 0.4954], ["O", 0.5667, 0.5256, 0.7459], ["Si", 0.5322, 0.7838, 0.2758], ["Ca", 0.5574, 0.7194, 0.7854], ["O", 0.7915, 0.312, 0.6833], ["Ca", 0.965, 0.4732, 0.785], ["O", 0.651, 0.2122, 0.4932], ["Si", 0.2828, 0.6735, 0.537], ["Si", 0.9914, 0.0453, 0.645], ["O", 0.3523, 0.2739, 0.741], ["O", 0.7732, 0.491, 0.4939], ["Ca", 0.9398, 0.8004, 0.7969], ["Si", 0.9201, 0.8396, 0.4203], ["O", 0.5733, 0.7748, 0.6032], ["Ca", 0.887, 0.1987, 0.5782], ["O", 0.9557, 0.7532, 0.4647], ["Ca", 0.4245, 0.3952, 0.867], ["O", 0.0557, 0.6928, 0.664], ["O", 0.1335, 0.5487, 0.7188], ["O", 0.9628, 0.9776, 0.7033], ["Si", 0.198, 0.4575, 0.8352], ["O", 0.5233, 0.3808, 0.5384], ["O", 0.1233, 0.971, 0.5181], ["Ca", 0.1978, 0.3846, 0.3272], ["O", 0.3619, 0.5339, 0.8181], ["Si", 0.7067, 0.7996, 0.6395], ["O", 0.1718, 0.6321, 0.5844], ["O", 0.0087, 0.147, 0.5131], ["Si", 0.7188, 0.7936, 0.4958], ["O", 0.7885, 0.3497, 0.5778], ["O", 0.2454, 0.8899, 0.6082], ["O", 0.2516, 0.0405, 0.6904], ["Si", 0.6746, 0.522, 0.7908], ["O", 0.8088, 0.9253, 0.788], ["O", 0.1417, 0.5653, 0.8469], ["Si", 0.9152, 0.7167, 0.3073], ["O", 0.7253, 0.3466, 0.2834], ["O", 0.8529, 0.8405, 0.533], ["Si", 0.2477, 0.031, 0.6283], ["O", 0.5083, 0.6214, 0.2698], ["O", 0.6098, 0.5293, 0.3445], ["Si", 0.1169, 0.7326, 0.6062], ["O", 0.3679, 0.9923, 0.4506], ["O", 0.7614, 0.2367, 0.7826], ["O", 0.2838, 0.6123, 0.3489], ["Si", 0.1512, 0.0207, 0.2869], ["O", 0.9132, 0.0599, 0.2207], ["Ca", 0.991, 0.5696, 0.439], ["O", 0.3759, 0.4564, 0.6718], ["O", 0.0914, 0.0022, 0.6152], ["Ca", 0.4082, 0.1535, 0.5143], ["Si", 0.1595, 0.7042, 0.7149], ["O", 0.8176, 0.557, 0.7605], ["Ca", 0.1578, 0.3634, 0.7082], ["O", 0.9522, 0.3299, 0.3157], ["Si", 0.0996, 0.089, 0.4864], ["O", 0.8343, 0.1124, 0.7177], ["O", 0.7763, 0.6725, 0.275], ["O", 0.1057, 0.887, 0.8608], ["Ca", 0.8966, 0.1411, 0.8315], ["O", 0.4057, 0.9919, 0.8899], ["O", 0.6222, 0.6278, 0.505], ["O", 0.7039, 0.6545, 0.8256], ["O", 0.9072, 0.7727, 0.3653], ["O", 0.0705, 0.3523, 0.4037], ["Ca", 0.7974, 0.5242, 0.6703], ["O", 0.3167, 0.5499, 0.5317], ["Si", 0.7856, 0.3533, 0.5162], ["Ca", 0.8436, 0.0397, 0.3093], ["O", 0.996, 0.7186, 0.5663], ["Si", 0.2902, 0.8265, 0.4381], ["O", 0.5763, 0.0655, 0.708], ["O", 0.5636, 0.3689, 0.6697], ["O", 0.5538, 0.422, 0.4369], ["O", 0.1542, 0.0556, 0.7863], ["O", 0.1865, 0.0865, 0.2293], ["O", 0.0419, 0.2079, 0.6408], ["Si", 0.4925, 0.4693, 0.3889], ["O", 0.4135, 0.8311, 0.5472], ["Ca", 0.6182, 0.0381, 0.4416], ["O", 0.1058, 0.7438, 0.7658], ["Ca", 0.5967, 0.2086, 0.6263], ["O", 0.253, 0.2129, 0.4719], ["Si", 0.4417, 0.9488, 0.7417], ["O", 0.5562, 0.8073, 0.3407], ["O", 0.4686, 0.596, 0.41], ["Si", 0.6086, 0.5568, 0.2828], ["Si", 0.8202, 0.9623, 0.7293], ["O", 0.0842, 0.3419, 0.7945], ["H", 0.6118, 0.373, 0.258], ["H", 0.8113, 0.9793, 0.2224], ["H", 0.1023, 0.0776, 0.2138], ["H", 0.9151, 0.1246, 0.1956], ["H", 0.3618, 0.0583, 0.8885], ["H", 0.7519, 0.1581, 0.9193], ["H", 0.1382, 0.2601, 0.8842], ["H", 0.4171, 0.9744, 0.9252]]}, "structure_after_r2scan": {"lattice_angstrom": [[11.0, 0.0, 0.0], [-5.5, 9.526, 0.0], [0.0, 0.0, 26.155]], "sites_fractional": [["Mo", 0.2448, 0.6829, 0.0584], ["S", 0.9124, 0.3501, 0.9981], ["S", 0.9118, 0.349, 0.1176], ["Mo", 0.4118, 0.0165, 0.0579], ["S", 0.0786, 0.6832, 0.9984], ["S", 0.0781, 0.683, 0.118], ["Mo", 0.2453, 0.183, 0.0573], ["S", 0.912, 0.8496, 0.9982], ["S", 0.9119, 0.8501, 0.1181], ["Mo", 0.4118, 0.5167, 0.0578], ["S", 0.0778, 0.1826, 0.998], ["S", 0.0796, 0.1832, 0.1171], ["Mo", 0.5785, 0.8493, 0.058], ["S", 0.245, 0.5173, 0.9984], ["S", 0.2452, 0.5159, 0.1179], ["Mo", 0.5788, 0.3502, 0.0577], ["S", 0.244, 0.0153, 0.9982], ["S", 0.2459, 0.017, 0.1175], ["Mo", 0.7454, 0.6832, 0.0582], ["S", 0.4124, 0.3508, 0.9974], ["S", 0.4116, 0.3494, 0.1172], ["Mo", 0.9121, 0.0163, 0.0579], ["S", 0.5791, 0.6831, 0.9982], ["S", 0.5783, 0.6828, 0.1179], ["Mo", 0.7451, 0.1829, 0.0576], ["S", 0.4115, 0.8485, 0.9987], ["S", 0.4122, 0.8502, 0.1179], ["Mo", 0.9118, 0.5164, 0.058], ["S", 0.5785, 0.1833, 0.998], ["S", 0.5786, 0.1835, 0.1175], ["Mo", 0.0784, 0.8497, 0.0582], ["S", 0.746, 0.5173, 0.9982], ["S", 0.7448, 0.5159, 0.1178], ["Mo", 0.0789, 0.3496, 0.0577], ["S", 0.7454, 0.0157, 0.9982], ["S", 0.7446, 0.016, 0.1172], ["O", 0.6358, 0.8912, 0.5099], ["O", 0.3517, 0.1531, 0.5999], ["O", 0.7424, 0.1617, 0.8795], ["Ca", 0.449, 0.5096, 0.5885], ["Si", 0.4523, 0.3921, 0.7046], ["O", 0.9337, 0.5918, 0.3106], ["Si", 0.5914, 0.4787, 0.4897], ["O", 0.0326, 0.0867, 0.8714], ["O", 0.4162, 0.8216, 0.4165], ["Si", 0.9676, 0.8165, 0.5238], ["O", 0.0363, 0.8473, 0.279], ["Ca", 0.2298, 0.7851, 0.8401], ["O", 0.3014, 0.1418, 0.8699], ["O", 0.8154, 0.3967, 0.3803], ["Ca", 0.2468, 0.1299, 0.3875], ["O", 0.3045, 0.8147, 0.7037], ["O", 0.7542, 0.8236, 0.436], ["Si", 0.2653, 0.0936, 0.7475], ["O", 0.1841, 0.3522, 0.8884], ["O", 0.4593, 0.8669, 0.7884], ["O", 0.2655, 0.0371, 0.3144], ["O", 0.0488, 0.0824, 0.3219], ["Ca", 0.2332, 0.8083, 0.3054], ["O", 0.3917, 0.8123, 0.2547], ["O", 0.5519, 0.4415, 0.2384], ["Si", 0.5588, 0.8923, 0.5653], ["Ca", 0.119, 0.3673, 0.4835], ["Si", 0.8916, 0.2978, 0.3797], ["Ca", 0.5668, 0.1578, 0.8352], ["O", 0.6311, 0.0443, 0.5883], ["O", 0.8118, 0.9418, 0.6216], ["Si", 0.7227, 0.1719, 0.7208], ["O", 0.659, 0.812, 0.7001], ["Si", 0.8292, 0.4181, 0.315], ["O", 0.0187, 0.0036, 0.4294], ["O", 0.5734, 0.359, 0.8214], ["Si", 0.1391, 0.0369, 0.8527], ["O", 0.3215, 0.3549, 0.367], ["O", 0.7873, 0.1353, 0.3892], ["Si", 0.4254, 0.7179, 0.3724], ["O", 0.3683, 0.0361, 0.7696], ["O", 0.6783, 0.9214, 0.2491], ["O", 0.2015, 0.7093, 0.4822], ["O", 0.6904, 0.6459, 0.6319], ["O", 0.1543, 0.7762, 0.3934], ["O", 0.9151, 0.3899, 0.4987], ["O", 0.5472, 0.5134, 0.7468], ["Si", 0.5276, 0.8058, 0.2693], ["Ca", 0.5406, 0.7037, 0.7888], ["O", 0.779, 0.2782, 0.6737], ["Ca", 0.9493, 0.4618, 0.7863], ["O", 0.6272, 0.2157, 0.4979], ["Si", 0.2683, 0.6755, 0.534], ["Si", 0.9683, 0.0315, 0.6471], ["O", 0.3316, 0.262, 0.7412], ["O", 0.7473, 0.4933, 0.4931], ["Ca", 0.9192, 0.78, 0.7985], ["Si", 0.9045, 0.8393, 0.4199], ["O", 0.5541, 0.7689, 0.6025], ["Ca", 0.8632, 0.2166, 0.5948], ["O", 0.9424, 0.7543, 0.464], ["Ca", 0.4086, 0.3795, 0.8677], ["O", 0.0404, 0.6834, 0.663], ["O", 0.1128, 0.5332, 0.7175], ["O", 0.9392, 0.9543, 0.7039], ["Si", 0.1811, 0.4439, 0.8378], ["O", 0.4921, 0.3788, 0.5334], ["O", 0.1041, 0.9724, 0.5181], ["Ca", 0.173, 0.4035, 0.3279], ["O", 0.3445, 0.519, 0.8201], ["Si", 0.6843, 0.7851, 0.6392], ["O", 0.1566, 0.6319, 0.5815], ["O", 0.9852, 0.1444, 0.5133], ["Si", 0.7009, 0.7925, 0.4949], ["O", 0.7623, 0.364, 0.5809], ["O", 0.2302, 0.8882, 0.6078], ["O", 0.2312, 0.0301, 0.6903], ["Si", 0.6558, 0.5039, 0.7901], ["O", 0.7868, 0.8985, 0.7891], ["O", 0.1261, 0.553, 0.8488], ["Si", 0.9009, 0.7217, 0.3063], ["O", 0.7006, 0.3487, 0.2799], ["O", 0.8319, 0.8325, 0.5329], ["Si", 0.2263, 0.0261, 0.6282], ["O", 0.5043, 0.6443, 0.2623], ["O", 0.5819, 0.5267, 0.3368], ["Si", 0.102, 0.7305, 0.6053], ["O", 0.3499, 0.9959, 0.4496], ["O", 0.7446, 0.2351, 0.7772], ["O", 0.2799, 0.6311, 0.3428], ["Si", 0.1302, 0.0246, 0.2862], ["O", 0.9091, 0.1309, 0.2267], ["Ca", 0.9759, 0.5701, 0.4373], ["O", 0.3641, 0.4418, 0.6701], ["O", 0.0687, 0.9929, 0.6153], ["Ca", 0.3809, 0.1514, 0.5137], ["Si", 0.1403, 0.6898, 0.7144], ["O", 0.7981, 0.5399, 0.759], ["Ca", 0.1522, 0.3541, 0.712], ["O", 0.9255, 0.3328, 0.3157], ["Si", 0.0779, 0.0894, 0.4864], ["O", 0.8103, 0.0876, 0.723], ["O", 0.7651, 0.6877, 0.2737], ["O", 0.0881, 0.8726, 0.8607], ["Ca", 0.8802, 0.1233, 0.828], ["O", 0.3925, 0.9831, 0.8903], ["O", 0.5959, 0.6278, 0.5031], ["O", 0.6857, 0.6328, 0.8274], ["O", 0.89, 0.7719, 0.3648], ["O", 0.0452, 0.3786, 0.4045], ["Ca", 0.7805, 0.5058, 0.6638], ["O", 0.297, 0.5483, 0.5287], ["Si", 0.762, 0.3605, 0.5188], ["Ca", 0.8185, 0.0369, 0.3131], ["O", 0.9813, 0.7186, 0.5659], ["Si", 0.276, 0.832, 0.4348], ["O", 0.5563, 0.0502, 0.7067], ["O", 0.5521, 0.3487, 0.6756], ["O", 0.5361, 0.4313, 0.4315], ["O", 0.135, 0.0418, 0.7864], ["O", 0.1567, 0.0915, 0.2288], ["O", 0.0216, 0.1953, 0.6474], ["Si", 0.473, 0.4785, 0.3839], ["O", 0.3995, 0.8314, 0.5461], ["Ca", 0.603, 0.0468, 0.4457], ["O", 0.0886, 0.7278, 0.7663], ["Ca", 0.5665, 0.193, 0.625], ["O", 0.2298, 0.2145, 0.4707], ["Si", 0.4228, 0.9345, 0.7411], ["O", 0.5532, 0.8264, 0.3349], ["O", 0.4647, 0.615, 0.4039], ["Si", 0.596, 0.5713, 0.2762], ["Si", 0.7964, 0.9366, 0.7305], ["O", 0.0686, 0.3302, 0.7963], ["H", 0.6006, 0.3892, 0.2497], ["H", 0.813, 0.0459, 0.2215], ["H", 0.0819, 0.108, 0.2178], ["H", 0.9103, 0.2071, 0.208], ["H", 0.3462, 0.0472, 0.8894], ["H", 0.7468, 0.1528, 0.916], ["H", 0.1195, 0.2465, 0.8864], ["H", 0.4138, 0.9714, 0.9253]]}, "definitions": "The barrier for holes is the channel's valence edge less the insulator's, and that for electrons is the insulator's conduction edge less the channel's. By our own rule, the glass's valence edge passes over one filled level for every 20 anions, which in oxides usually puts it 0.2 to 0.7 eV under the highest, and with nitrogen can put it further. Its conduction edge passes over up to as many empty levels that are spread over fewer than ten atoms.", "run_times": ["r²SCAN and HSE06 on the channel in our DFT code, 2 runs (3 to 12 atoms): 8 to 30 s each on 16 vCPUs (AMD EPYC, Intel Xeon).", "melt, quench and vibrations of the glass with PET-MAD, 6 runs (117 atoms): 1,856 to 2,880 s each on 4 vCPUs (AMD EPYC).", "r²SCAN relaxation of the glass in our DFT code, 6 runs (117 atoms): 149 to 402 s each on 16 vCPUs (AMD EPYC).", "levels of the glass in our DFT code, once with HSE06 and twice with dielectric-dependent PBE0, 6 runs (117 atoms): 276 to 575 s each on 16 vCPUs (AMD EPYC).", "melt and quench of the film with PET-MAD, 16 runs (142 atoms): 2,393 to 6,678 s each on 4 vCPUs (AMD EPYC).", "relaxation of the sheet on the film with PET-MAD and D3, 16 runs (178 atoms): 488 to 1,239 s each on 4 vCPUs (AMD EPYC).", "r²SCAN+rVV10 relaxation of the stack in our DFT code, 16 runs (178 atoms): 70 to 119 s each on 16 vCPUs (AMD EPYC, Intel Xeon)."]}